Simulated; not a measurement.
{"formula": "BaCu3S3", "space_group": "R-3", "property": "electric field gradients and quadrupole couplings", "method": {"name": "r²SCAN", "program": "dft", "known_error": "In our tests on 74 crystals, 83 quadrupole couplings of various elements lay typically 10% from the measured ones, and within 25% four times in five, though small ones can be far off."}, "notes": ["The gradients are for atoms at rest. Vzz is the tensor's principal value of largest size. A coupling is the size of eQVzz/h, for the isotope's tabulated quadrupole moment Q (Stone, IAEA, INDC(NDS)-0833, 2021)."], "caution": "Some of these results are doubtful; see the notes after them.", "values": {"sites": {"Ba": {"Vzz_1e21_V_per_m2": -12.2, "asymmetry": 0.0, "isotope": "137Ba", "quadrupole_coupling_size_MHz": 69.8, "highest_NQR_line_MHz": 34.9}, "Cu": {"Vzz_1e21_V_per_m2": 1.38, "asymmetry": 0.2, "Vzz_axis": "towards a neighbouring S", "isotope": "63Cu", "quadrupole_coupling_size_MHz": 7.35, "highest_NQR_line_MHz": 3.7}, "S": {"Vzz_1e21_V_per_m2": -2.44, "asymmetry": 0.43, "isotope": "33S", "quadrupole_coupling_size_MHz": 4.1, "highest_NQR_line_MHz": 2.11}}}, "structure": {"cell": {"a": 6.699, "c": 22.101}, "sites": [["Ba", "6c", 0, 0, 0.1667], ["Cu", "18f", 0.0003, 0.3358, 0.6261], ["S", "18f", 0.0001, 0.3305, 0.4019]], "relaxed_in": "r²SCAN", "starting_structure": "a calculated one from the Alexandria database"}, "ground_state": {"method": "r²SCAN", "program": "dft", "energy_above_hull_meV_per_atom": 67, "magnetic_order": "none"}, "notes_on_the_results": {"notes": ["By Löwdin's projections, Cu's d orbitals hold 9.72 electrons, and dxy + dx²−y² − (dxz + dyz)/2 − dz² is −0.01, with z along the axis of Vzz. These counts move charge from anions to cations, so they compare only between sites with like neighbours, and to about 0.03 electron. A positive imbalance makes Vzz more positive, but uneven p orbitals, which aren't counted, often outweigh it.", "At Ba and S, a coarser mesh of k-points may change the gradient by up to a quarter, or by 0.04 × 10²¹ V/m² where it is small.", "The remaining notes are on the crystal's structure and ground state.", "The crystal lies 67 meV per atom above another structure of this formula, one from Alexandria in space group Pm-3n."]}, "run_times": {"this_property": ["r²SCAN single point with electric field gradients, 2 runs (14 atoms): 10 s (675 k-points) and 13 s (320 k-points) on 16 vCPUs.", "r²SCAN single point (14 atoms, 320 k-points): 17 s on 16 vCPUs (Intel Xeon).", "Together these used 11 vCPU-minutes."]}}